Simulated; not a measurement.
{"formula": "BaLaPtTe3", "space_group": "Cmcm", "property": "plasma frequency and Fermi velocity", "method": {"name": "r²SCAN+rVV10", "program": "The DFT code and BoltzTraP2 26.3.1", "known_error": "In our tests on 28 metals, its plasma frequencies missed the measured ones by 13% in the median and were mostly too high, most of all in the magnets Fe and FeSn, at 1.7 and 2.6 times the measured."}, "notes": ["BoltzTraP2 interpolated the bands from 684 irreducible k-points. The sums over the Fermi surface are at 300 K, without spin–orbit coupling. The plasma frequency is Drude's, unscreened. All electrons are taken to have one mean free path λ, which isn't calculated. Correlations that make electrons heavier are left out."], "structure": {"cell": {"a": 4.4, "b": 15.097, "c": 11.698}, "sites": [["Ba", "4c", 0, 0.2519, 0.25], ["La", "4a", 0, 0, 0], ["Pt", "4c", 0, 0.5271, 0.25], ["Te", "4c", 0, 0.9276, 0.25], ["Te", "8f", 0, 0.3546, 0.5701]], "relaxed_in": "r²SCAN+rVV10", "starting_structure": "a calculated one from the Alexandria database"}, "values": {"plasma_frequency_eV": 1.94, "rms_fermi_velocity_1e5_m_per_s": 3.08, "resistivity_times_mean_free_path_1e-16_ohm_m2": 42.0, "lowest_plasma_frequency_eV": 1.36, "highest_plasma_frequency_eV": 2.72, "resistivity_times_mean_free_path_along_best_axis_1e-16_ohm_m2": 21.6, "resistivity_times_mean_free_path_along_worst_axis_1e-16_ohm_m2": 79.5}, "ground_state": {"method": "r²SCAN+rVV10", "program": "dft", "energy_above_hull_meV_per_atom": 121, "magnetic_order": "none"}, "notes_on_the_results": {"notes": ["The plasma frequency is 2.72 eV along a, 1.41 along c and 1.36 along b, with a root mean square of 1.94. On their own k-mesh, these sums have 0.49 states per eV and atom at the Fermi level.", "The resistivity times λ is 21.6 × 10⁻¹⁶ Ω m² along a, 79.1 along c and 79.5 along b, with a harmonic mean of 42.0."]}, "run_times": {"this_property": ["r²SCAN+rVV10 single point with band energies, 7 runs (12 atoms, 108 k-points): from 17 s (bands at 48 k-points) to 79 s (bands at 320 k-points) on 16 vCPUs, summing to 4.9 min.", "BoltzTraP2, band interpolation and Boltzmann transport, 4 runs (12 atoms, 6 bands): from 2 s (48 irreducible k-points) to 5 s (684 irreducible k-points) on 4 vCPUs (AMD EPYC), summing to 12 s.", "Together these used 79 vCPU-minutes."]}}